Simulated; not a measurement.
{"formula": "Hg3ZnS4", "space_group": "P-43m", "property": "point defect", "of": {"defect": "Hg vacancy"}, "method": {"name": "r²SCAN+rVV10 supercell at one k-point, searched from several starting structures in PBEsol, corrected for its size, and set against HSE06's band edges", "program": "VASP 6.6.1, with our DFT code for the band edges and the permittivity, and pydefect 0.10.1 for the correction", "known_error": "This sort of defect wasn't checked systematically, but donors' levels deeper than 0.1 eV were 0.4 eV from measured ones on average, and anion vacancies' 0.6 eV; formation energies were 0.5 eV off for Schottky and Frenkel pairs, nearly all in halides, and a like calculation of neutral oxygen vacancies was 0.8 eV off."}, "notes": ["Charges from +4 to −2 were calculated, in a supercell of 48 atoms whose images lie 10.0 Å apart. There, at one mean-value k-point, away from Γ, VASP relaxed 37 defect structures with PBEsol, and then, with r²SCAN+rVV10, the best at each charge that the defect held. A relaxation stops, often at its first step in the second functional, once it is predicted to gain under 4 meV more in the first or 8 meV in the second, and that gain is counted. One that runs out of steps may have up to 50 meV left. The size correction (after Kumagai and Oba) uses a static permittivity of 18.5, from our DFT code's perturbation theory with r²SCAN. That functional gives this crystal a direct gap of only 0.44 eV, so the permittivity is a rough one, from a coarse k-mesh that avoids the points of high symmetry."], "caution": "Some of these results are doubtful; see the notes after them.", "values": {"host_band_gap_eV": 1.04, "stable_charges": [4, 2, -2], "further_charges_may_be_stable": true, "transition_levels": [{"charges": "+4/+2", "above_valence_band_eV": 0.28, "below_conduction_band_eV": 0.77}, {"charges": "+2/-2", "above_valence_band_eV": 0.49, "below_conduction_band_eV": 0.56}], "formation_energy_with_fermi_level_at_valence_band_top_eV": {"+4": 0.3, "+3": 0.68, "+2": 0.86, "0": 1.84, "-2": 2.81}, "formation_energy_with_fermi_level_in_mid_gap_eV": 1.77, "growth_for_these_energies": {"favours_the_defect": "most", "chemical_potentials_from_elements_at_0_K_eV": {"Hg": -0.48}, "in_equilibrium_with": ["the phases into which the crystal would decompose, in its place", "elemental S", "solid HgS from the Materials Project"]}, "opposite_growth": {"chemical_potentials_from_elements_at_0_K_eV": {"Hg": 0.0}, "in_equilibrium_with": ["the phases into which the crystal would decompose, in its place", "elemental Hg"], "adds_to_formation_energy_eV": 0.48}}, "structure": {"cell": {"a": 5.757}, "sites": [["Hg", "3c", 0, 0.5, 0.5], ["Zn", "1a", 0, 0, 0], ["S", "4e", 0.2343, 0.2343, 0.2343]], "relaxed_in": "r²SCAN+rVV10", "starting_structure": "a calculated one from the Alexandria database"}, "ground_state": {"method": "r²SCAN+rVV10", "program": "our DFT code", "energy_above_hull_meV_per_atom": 42, "magnetic_order": "none"}, "notes_on_the_results": {"notes": ["Aligned by the mean electrostatic potential, HSE06's valence-band top lies 0.35 eV below r²SCAN+rVV10's, and its conduction-band bottom 0.30 eV above r²SCAN+rVV10's, whose gap is 0.40 eV with the supercell's settings. These values leave out spin–orbit coupling, which narrows the ground state's gap by 0.04 eV. Unless it is said below, a deep level stays put while those edges move, so its depth changes by that edge's shift.", "The level (+4/+2) takes more than one electron at once (negative U), and there the charge +3 lies 0.10 eV higher. The level (+2/−2) takes more than one electron at once (negative U), and there the charge +1 lies 0.54 eV higher by a hydrogen-like estimate, 0 lies 0.01 eV higher and −1 lies 0.22 eV higher with its hole self-trapped (and its self-interaction taken out).", "At a charge of −2, its 4 nearest S (at first 2.55 Å away) move about 0.25 Å inwards. At a charge of +2, one S atom nearby moves 2.7 Å, into the empty site, and then has 2 S at 2.08 Å. At a charge of +4, one S atom nearby moves 2.2 Å, into the empty site, and then has 2 S at 1.98 to 2.12 Å, while one other S atom moves 2.0 Å towards the site, and 4 atoms have between them formed 3 S–S bonds of 1.98 to 2.12 Å.", "At a charge of 0 it or the atoms near it can rearrange, but the best such structure that was found misses being stable by 0.01 eV where it comes nearest: one S atom nearby moves 1.0 Å towards the site, and then has 1 S at 2.11 Å and 1 Zn at 2.44 Å, while one other S atom moves 1.0 Å towards the site.", "These energies put the crystal 42 meV per atom above its competing phases of other formulas, so it is taken as level with them, which narrows the chemical potentials' range or fixes them.", "At a charge of +4 the defect can capture an electron from the conduction-band bottom, which frees 0.67 eV. Its luminescence isn't settled, since with the atoms held the charge of +3 didn't stay on the defect, so these numbers are only for information. The atoms then rearrange, by 18.8 amu^½ Å in mass-weighted distance, and give 1.40 eV to phonons, which is more than that, so it gives off no light. Of that relaxation, 0.14 eV is the correction for the cell's size, mostly for the ions' polarisation beyond it. The motion and its forces are only those within the cell. An atom moves by 1.5 Å or more, so that distance is too long if a like site lies nearer. By the forces that set off that motion, the phonons' mean energy is 4 meV, and so the Huang–Rhys factor is 378. The two states' parabolas cross 0.10 eV up, which is the classical barrier to capture without light. Any error in HSE06's gap passes into these energies. This capture is at the level (+4/+3), 0.38 eV above the valence-band top and 0.67 eV below the conduction-band bottom. That isn't among the levels above, since the state at a charge of +3 misses being stable by 0.10 eV where it comes nearest. In that state, with one unpaired electron and 62% of the atoms' spin on two S, one S atom nearby moves 2.7 Å, into the empty site, and then has 2 S at 2.02 to 2.07 Å.", "At a charge of 0 or above, the vacancy's holes can bond the anions around it in many ways. So further starting structures brought those anions together, or moved one towards the empty site. The most promising new structures, if any, were also relaxed in r²SCAN+rVV10, and count where it finds them clearly lower. A still lower one isn't ruled out. That near the valence-band top, and at so high a charge, (+4/+2) may not lie in the gap at all, given the error of the correction for the cell's size.", "With the Fermi level at the valence-band top, Zn on Hg's site and a distant vacancy of Zn together cost 0.5 eV less, so there this vacancy may turn into such a pair.", "With the Fermi level at the valence-band top, the formation energy is 2.55 eV at a charge of −1. By these runs that charge is never stable.", "The level (+4/+2) lies inside r²SCAN's own valence band, and would leave the gap if it moved with that edge to HSE06's. Only the nearest neighbours are listed, so longer bonds may be left out.", "The remaining notes are on the crystal's structure and ground state.", "In r²SCAN+rVV10, a gap as narrow as this crystal's is often half the real one, or less."]}, "run_times": {"this_property": ["Our DFT code, r²SCAN single point, 2 runs (8 atoms): 4 s (54 k-points) and 6 s (256 k-points) on 4 vCPUs (AMD EPYC).", "Our DFT code, r²SCAN single point with band energies, 3 runs (8 atoms): from 5 s (128 k-points, bands at 2 k-points) to 12 s (128 k-points, bands at 48 k-points) on 4 vCPUs (AMD EPYC), summing to 25 s.", "Our DFT code, HSE06 single point with band energies (8 atoms, 5×5×5 k-mesh, bands at 2 k-points): 45 s on 16 vCPUs (AMD EPYC).", "Our DFT code, r²SCAN DFPT permittivity and Born charges with their ground state (8 atoms, 54 k-points): 1.7 min on 4 vCPUs (AMD EPYC).", "Our DFT code, r²SCAN DFPT Γ-point phonons with their ground state (8 atoms, 54 k-points): 9.4 min on 4 vCPUs (AMD EPYC).", "pydefect, finite-size charge corrections, 48 runs: 2 to 5 s each on 4 vCPUs, summing to 2.0 min.", "Its runs, timed or not, include those on the perfect crystal, and any on an element, but not those behind its hull of competing phases."]}}